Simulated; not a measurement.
{"formula": "Tl2SiSeS2", "space_group": "P-1", "property": "Bader charges", "method": {"name": "r²SCAN+rVV10, with Bader's analysis of the density", "program": "our DFT code", "known_error": "In our tests on over 100 crystals, our DFT code's and VASP's mean charges of an element differed by 0.01 e in the median, and by about 0.3 e at most, in perchlorates, where our DFT code's match a calculation with all the electrons."}, "notes": ["Sites are numbered by element in the order of the structure's list, and are given only where an element's atoms differ by 0.05 e or more.", "A Bader charge is not an oxidation state: in a salt it's usually smaller, and in an alloy it also counts how the atoms share the space.", "Our own script averages the atoms' charges, and gives any maximum of the density on a bond between two like atoms of a non-metal or metalloid to those atoms.", "The values leave out spin–orbit coupling.", "The remaining notes are on the crystal's structure and ground state.", "The gap in r²SCAN+rVV10 is typically 20 to 30% too narrow, by our tests.", "With spin–orbit coupling a gap in r²SCAN+rVV10 is usually too narrow, so it needn't be nearer the real one than the gap without."], "structure": {"cell": {"a": 6.752, "b": 6.597, "c": 8.323, "alpha": 90.84, "beta": 68.14, "gamma": 70.5}, "sites": [["Tl", "2i", 0.1197, 0.0547, 0.1588], ["Tl", "2i", 0.2509, 0.2958, 0.6129], ["Si", "2i", 0.4307, 0.4511, 0.178], ["Se", "2i", 0.2445, 0.7075, 0.4157], ["S", "2i", 0.2543, 0.5153, 0.0004], ["S", "2i", 0.5039, 0.8682, 0.7722]], "relaxed_in": "r²SCAN+rVV10", "starting_structure": "a calculated one from the Open Quantum Materials Database"}, "values": {"mean_charges_e": {"Tl": 0.61, "Si": 2.56, "Se": -1.12, "S": -1.33}, "charges_of_unlike_sites_e": {"S1": -1.39, "S2": -1.26}, "mean_basin_volumes_Å3": {"Tl": 30.4, "Si": 6.4, "Se": 34.1, "S": 29.4}}, "ground_state": {"method": "r²SCAN+rVV10", "program": "our DFT code", "energy_above_hull_meV_per_atom": 0, "magnetic_order": "none"}, "run_times": {"this_property": ["Our DFT code, r²SCAN+rVV10 single point with Bader charges (12 atoms, 120 k-points): 19 s on 16 vCPUs (Intel Xeon)."]}}